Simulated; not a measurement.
{"formula": "Ca5CuAu2", "space_group": "Pbam", "property": "relaxed structure and formation energy", "method": {"name": "r²SCAN", "program": "dft", "known_error": "On alloys and other crystals with few anions or none in our tests, it missed measured formation enthalpies by 0.05 eV per atom and volumes by 1.5% on average. Its competing phases and elements may have used any of our builds. Put on one zero, their energies agreed within 0.13 meV per atom in nine of ten, but about one magnetic run in fifty ended in another state."}, "notes": ["A learned potential took the relaxation's first steps, and DFT finished it. No distortion of lower symmetry was looked for, except any that an order of spins or orbitals brings, so the crystal may be unstable against one.", "The values with spin–orbit coupling rest on a further run, with no atom moved. All the others leave it out.", "The hull is built from a list of measured and predicted phases of these elements, in the same method. Most of those were relaxed by a learned potential and then loosely by DFT, which in a few left the potential's cell as it was.", "In our tests the cohesive energies of 22 transition metals missed by 0.4 eV per atom on average, and a compound carries its elements' errors in proportion.", "The states at the Fermi level are averaged over about 0.1 eV.", "A label such as Ca1 counts that element's sites, in the structure's order.", "The formation energy is relative to fcc Ca, fcc Cu and fcc Au.", "Our list of phases has no other structure of this formula, so none was compared."], "structure": {"cell": {"a": 7.982, "b": 12.815, "c": 4.372}, "sites": [["Ca", "2a", 0, 0, 0], ["Ca", "4g", 0.1669, 0.2989, 0], ["Ca", "4h", 0.1746, 0.5943, 0.5], ["Cu", "2c", 0, 0.5, 0], ["Au", "4h", 0.0403, 0.8273, 0.5]], "relaxed_in": "r²SCAN", "before_relaxation": {"source": "a calculated one from the Alexandria database", "space_group": "Pbam", "cell": {"a": 8.104, "b": 12.756, "c": 4.433}, "sites": [["Ca", "2a", 0, 0, 0], ["Ca", "4g", 0.1657, 0.2982, 0], ["Ca", "4h", 0.176, 0.5922, 0.5], ["Cu", "2c", 0, 0.5, 0], ["Au", "4h", 0.0418, 0.8277, 0.5]]}}, "values": {"formation_energy_eV_per_atom": -0.449, "energy_above_hull_meV_per_atom": 66, "cohesive_energy_eV_per_atom": 3.09, "band_gap_eV": 0.0, "states_at_fermi_level_per_eV_per_atom": 0.53, "unenhanced_sommerfeld_coefficient_mJ_per_K2_per_mol_of_atoms": 1.26, "density_g_per_cm3": 4.89, "volume_Å3_per_atom": 27.95, "magnetic_order": "none", "formation_energy_with_spin_orbit_eV_per_atom": -0.456, "band_gap_with_spin_orbit_eV": 0.0, "states_at_fermi_level_with_spin_orbit_per_eV_per_atom": 0.51, "dimensions_of_bonding": 3, "is_polar": false, "nearest_neighbours_Å": {"Ca–Cu": 2.86, "Ca–Au": 3.09}, "neighbours": {"Ca1": "4 Au at 3.13 Å and 6 Ca (4 at 3.60 and 2 at 3.70 Å)", "Ca2": "1 Cu at 2.90 Å, 4 Au (2 at 3.18 and 2 at 3.22 Å) and 5 Ca (2 at 3.64, 1 at 3.70 and 2 at 3.75 Å)", "Ca3": "2 Cu at 2.86 Å, 2 Au at 3.09 and 3.17 Å and 7 Ca at 3.60 to 3.75 Å", "Cu": "6 Ca (4 at 2.86 and 2 at 2.90 Å) [octahedron, angles 80 to 100°]", "Au": "8 Ca at 3.09 to 3.22 Å"}, "lowest_mixture_of_other_formulas": [{"formula": "Ca5Au2", "space_group": "C2/c", "share_of_atoms": 0.77, "formation_energy_eV_per_atom": -0.573, "structure_is_from": "the Materials Project"}, {"formula": "CaCu5", "space_group": "P6/mmm", "share_of_atoms": 0.15, "formation_energy_eV_per_atom": -0.115, "structure_is_from": "the Materials Project"}, {"formula": "Ca5Au3", "space_group": "I4/mcm", "share_of_atoms": 0.08, "formation_energy_eV_per_atom": -0.71, "structure_is_from": "the Materials Project"}], "energy_above_that_mixture_meV_per_atom": 66}, "notes_on_the_results": {"notes": ["No lower state came from starting with parallel spins."]}, "run_times": {"relaxation_and_ground_state": ["The learned potential PET-MAD, first guess at the structure, which DFT may not use (16 atoms): 12 s on 4 vCPUs (AMD EPYC).", "r²SCAN single point, 2 runs (16 atoms): 18 s (72 k-points, light settings) and 35 s (30 k-points, spin-polarised) on 4 vCPUs.", "r²SCAN single point, 3 runs (16 atoms): from 12 s to 12 s (both of those: 72 k-points, spin-polarised, light settings) on 16 vCPUs (AMD EPYC), summing to 36 s.", "r²SCAN relaxation (16 atoms, 135 k-points, 5 steps): 18 s on 16 vCPUs (AMD EPYC).", "r²SCAN single point with band energies (16 atoms, 135 k-points, bands at 117 k-points): 24 s on 16 vCPUs (AMD EPYC).", "r²SCAN single point with density of states (16 atoms, 48 k-points, 384-point k-mesh for the density of states): 22 s on 16 vCPUs (AMD EPYC).", "r²SCAN+SOC single point with density of states (16 atoms, 48 k-points, 384-point k-mesh for the density of states): 81 s on 16 vCPUs (AMD EPYC).", "Together these used 53 vCPU-minutes."]}}